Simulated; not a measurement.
{"formula": "Sc4CBi2N", "space_group": "P-3m1", "property": "relaxed structure and formation energy", "method": {"name": "r²SCAN", "program": "our DFT code", "known_error": "On compounds other than oxides and halides in our tests, it missed measured formation enthalpies by 0.06 eV per atom and volumes by 1.6% on average. Its competing phases and elements may have used any of our builds. Put on one zero, their energies agreed within 0.13 meV per atom in nine of ten, but about one magnetic run in fifty ended in another state."}, "notes": ["A learned potential took the relaxation's first steps, and DFT finished it. No distortion of lower symmetry was looked for, except any that an order of spins or orbitals brings, so the crystal may be unstable against one.", "The values with spin–orbit coupling rest on a further run, with no atom moved. All the others leave it out. In our tests on six compounds, our DFT code and VASP differed by 0.01 eV per atom on average in the coupling's effect on the formation energy.", "The hull is built from a list of measured and predicted phases of these elements, in the same method. Most of those were relaxed by a learned potential and then loosely by DFT, which in a few left the potential's cell as it was.", "In our tests the cohesive energies of 22 transition metals missed by 0.4 eV per atom on average, and a compound carries its elements' errors in proportion.", "Without spin–orbit coupling, which lowers free atoms of Tl, Pb, Bi and Po, the cohesive energy is too high.", "The states at the Fermi level are averaged over about 0.1 eV.", "A label such as Sc1 counts that element's sites, in the structure's order.", "Our list of phases has no other structure of this formula, so none was compared."], "structure": {"cell": {"a": 3.415, "c": 14.471}, "sites": [["Sc", "2d", "1/3", "2/3", 0.0815], ["Sc", "2d", "1/3", "2/3", 0.4219], ["C", "1a", 0, 0, 0], ["Bi", "2d", "1/3", "2/3", 0.7467], ["N", "1b", 0, 0, 0.5]], "relaxed_in": "r²SCAN", "before_relaxation": {"source": "a calculated one from the Open Quantum Materials Database", "space_group": "P-3m1", "cell": {"a": 3.416, "c": 14.543}, "sites": [["Sc", "2d", "1/3", "2/3", 0.0811], ["Sc", "2d", "1/3", "2/3", 0.4217], ["C", "1a", 0, 0, 0], ["Bi", "2d", "1/3", "2/3", 0.7472], ["N", "1b", 0, 0, 0.5]]}}, "values": {"formation_energy_eV_per_atom": -1.03, "energy_above_hull_meV_per_atom": 117, "cohesive_energy_eV_per_atom": 5.16, "band_gap_eV": 0.0, "states_at_fermi_level_per_eV_per_atom": 0.46, "unenhanced_sommerfeld_coefficient_mJ_per_K2_per_mol_of_atoms": 1.09, "density_g_per_cm3": 7.09, "volume_Å3_per_atom": 18.27, "magnetic_order": "none", "formation_energy_with_spin_orbit_eV_per_atom": -1.015, "band_gap_with_spin_orbit_eV": 0.0, "states_at_fermi_level_with_spin_orbit_per_eV_per_atom": 0.47, "dimensions_of_bonding": 3, "is_polar": false, "nearest_neighbours_Å": {"Sc–N": 2.27, "Sc–C": 2.3, "Sc–Bi": 3.14}, "neighbours": {"Sc1": "3 C at 2.30 Å, 9 Sc (3 at 3.07 and 6 at 3.41 Å) and 3 Bi at 3.17 Å", "Sc2": "3 N at 2.27 Å, 9 Sc (3 at 3.00 and 6 at 3.41 Å) and 3 Bi at 3.14 Å", "C": "6 Sc at 2.30 Å [CSc₆ octahedron, angles 84 to 96°]", "Bi": "6 Sc (3 at 3.14 and 3 at 3.17 Å) and 6 Bi at 3.41 Å [anticuboctahedron]", "N": "6 Sc at 2.27 Å [NSc₆ octahedron, angles 83 to 97°]"}, "lowest_mixture_of_other_formulas": [{"formula": "Sc2CBi", "space_group": "P6_3/mmc", "share_of_atoms": 0.5, "formation_energy_eV_per_atom": -0.779, "structure_is_from": "OQMD"}, {"formula": "ScBi", "space_group": "P6_3/mmc", "share_of_atoms": 0.25, "formation_energy_eV_per_atom": -0.85, "structure_is_from": "our own calculations"}, {"formula": "ScN", "space_group": "Fm-3m", "share_of_atoms": 0.25, "formation_energy_eV_per_atom": -2.18, "structure_is_from": "the Materials Project"}], "energy_above_that_mixture_meV_per_atom": 117}, "notes_on_the_results": {"notes": ["Through its 3 C, Sc1 shares edges with 3 Sc, and corners with 9 Sc (Sc–C–Sc 96 to 180°). Through its 3 N, Sc2 shares edges with 3 Sc, and corners with 9 Sc (Sc–N–Sc 97 to 180°). That count leaves out Bi.", "The formation energy is relative to hcp Sc (ferromagnetic in r²SCAN, unlike the real metal; the moments lower that metal by about 40 meV per Sc atom), graphite, rhombohedral Bi and N₂ molecules.", "No lower state came from starting with parallel or opposed spins."]}, "run_times": {"relaxation_and_ground_state": ["The learned potential PET-MAD, first guess at the structure, which DFT may not use (8 atoms): 14 s on 4 vCPUs (AMD EPYC).", "Our DFT code, r²SCAN single point, 8 runs (8 atoms): from 6 s (288 k-points, light settings) to 19 s (900 k-points) on 4 vCPUs (AMD EPYC), summing to 97 s.", "Our DFT code, r²SCAN single point, 3 runs (16 atoms, spin-polarised, light settings): from 9 s to 17 s (both of those: 144 k-points) on 16 vCPUs (AMD EPYC), summing to 43 s.", "Our DFT code, r²SCAN relaxation (8 atoms, 288 k-points, 6 steps): 15 s on 4 vCPUs (AMD EPYC).", "Our DFT code, r²SCAN single point with band energies (8 atoms, 432 k-points, bands at 211 k-points): 6 s on 16 vCPUs (AMD EPYC).", "Our DFT code, r²SCAN single point with density of states (8 atoms, 162 k-points, 1,296-point k-mesh for the density of states): 11 s on 4 vCPUs (AMD EPYC).", "Our DFT code, r²SCAN+SOC single point with density of states (8 atoms, 162 k-points, 1,296-point k-mesh for the density of states): 13 s on 16 vCPUs (AMD EPYC).", "Together these used 26 vCPU-minutes."]}}